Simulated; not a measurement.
{"formula": "C19H16CrO3Si", "space_group": "P-1", "property": "orbital make-up of the electronic states", "method": {"name": "r²SCAN+rVV10, with Löwdin's projections of the states", "program": "our DFT code", "known_error": "In our tests on 61 crystals, our DFT code and VASP agreed within 0.05 eV on a centre and 1 point on a share nine times in ten, but another choice of orbitals often changes a share by 10 to 60% of itself, and typically moves a centre by 0.1 eV, or by 0.3 for an early metal's d and 0.7 for a metal's p."}, "notes": ["Our DFT code projects the states on free atoms' orbitals, made orthogonal by Löwdin's method, and our own script averages over energy, so counts and shares are approximate.", "A shell's centre is the mean energy of the middle 80% of its filled states, over all its element's atoms, and its marks are the means around their 10% and 90% points. Its count includes its share of the bonds, so a formally empty shell has one too.", "What a shell has below the lowest energy that is counted, as in the 2s bands of N, O and F, is left out, so its count can be short.", "Energies are from the valence-band top, and states are counted down to −12 eV. A shell may have gaps between its marks, so its centre is a mean and needn't be a level. Weight in a distant band can pull a mark far out, and the centre too.", "The shares of the highest filled and the lowest empty state are means over any states that are degenerate with them. Those within 0.3 eV can differ, since a flatter band nearby can outweigh that state.", "The rest of the states lies in shells that aren't named, such as most elements' outer s, or in no orbital, as between the atoms. Most metals' empty p shells aren't projected on, so their neighbours' counts and shares take in part of that weight.", "The remaining notes are on the crystal's structure and ground state.", "In a crystal of molecules, the gap in r²SCAN+rVV10 was typically 35 to 45% narrower than by G₀W₀ in our tests."], "structure": {"cell": {"a": 6.307, "b": 11.32, "c": 12.408, "alpha": 101.72, "beta": 101.37, "gamma": 92.93}, "sites": [["Cr", "2i", 0.083, 0.2391, 0.0433], ["H", "2i", 0.0242, 0.9749, 0.294], ["H", "2i", 0.072, 0.6812, 0.4652], ["H", "2i", 0.211, 0.8004, 0.3425], ["H", "2i", 0.1543, 0.6465, 0.6593], ["H", "2i", 0.1512, 0.5053, 0.699], ["H", "2i", 0.1836, 0.5535, 0.2558], ["H", "2i", 0.1853, 0.5129, 0.5623], ["H", "2i", 0.2651, 0.0977, 0.8547], ["H", "2i", 0.2961, 0.3214, 0.8719], ["H", "2i", 0.315, 0.9761, 0.6424], ["H", "2i", 0.3134, 0.0121, 0.0258], ["H", "2i", 0.384, 0.6201, 0.3779], ["H", "2i", 0.3798, 0.458, 0.0605], ["H", "2i", 0.4381, 0.6165, 0.2435], ["H", "2i", 0.3955, 0.149, 0.2149], ["H", "2i", 0.4593, 0.0981, 0.5227], ["Si", "2i", 0.4742, 0.4183, 0.2978], ["C", "2i", 0.0123, 0.2441, 0.5588], ["C", "2i", 0.0655, 0.8231, 0.3731], ["C", "2i", 0.0577, 0.8261, 0.8646], ["C", "2i", 0.0413, 0.0794, 0.6556], ["C", "2i", 0.0596, 0.626, 0.9305], ["C", "2i", 0.1358, 0.8248, 0.0775], ["C", "2i", 0.2017, 0.2151, 0.5198], ["C", "2i", 0.2312, 0.0515, 0.6191], ["C", "2i", 0.2255, 0.56, 0.6509], ["C", "2i", 0.2828, 0.2814, 0.4488], ["C", "2i", 0.307, 0.1576, 0.937], ["C", "2i", 0.3119, 0.119, 0.552], ["C", "2i", 0.3276, 0.2841, 0.9466], ["C", "2i", 0.3361, 0.1089, 0.0336], ["C", "2i", 0.3575, 0.5652, 0.2923], ["C", "2i", 0.3558, 0.3385, 0.3888], ["C", "2i", 0.374, 0.3611, 0.0542], ["C", "2i", 0.3824, 0.1875, 0.1409], ["C", "2i", 0.407, 0.3148, 0.154], ["O", "2i", 0.1434, 0.8682, 0.8047], ["O", "2i", 0.1492, 0.5392, 0.9134], ["O", "2i", 0.2735, 0.8663, 0.1553]], "relaxed_in": "r²SCAN+rVV10", "starting_structure": "a measured one from the Crystallography Open Database"}, "values": {"filled_shells": {"Cr 3d": {"electrons_per_atom": 5.2, "centre_eV": -1.34, "lower_mark_eV": -5.8, "upper_mark_eV": -0.1}, "H 1s": {"electrons_per_atom": 0.6, "centre_eV": -5.74, "lower_mark_eV": -9.8, "upper_mark_eV": -3.5}, "Si 3p": {"electrons_per_atom": 1.6, "centre_eV": -4.12, "lower_mark_eV": -7.8, "upper_mark_eV": -2.5}, "C 2p": {"electrons_per_atom": 2.9, "centre_eV": -4.99, "lower_mark_eV": -9.2, "upper_mark_eV": -1.7}, "O 2p": {"electrons_per_atom": 4.5, "centre_eV": -6.0, "lower_mark_eV": -8.7, "upper_mark_eV": -2.7}}, "shares_within_0.3_eV_of_the_valence_band_top_percent": {"Cr 3d": 58, "C 2p": 22, "O 2p": 18, "the rest": 2}, "shares_within_0.3_eV_of_the_conduction_band_bottom_percent": {"C 2p": 89, "Si 3p": 2, "Cr 3d": 1, "H 1s": 1, "O 2p": 1, "the rest": 6}, "shares_of_the_highest_filled_state_percent": {"Cr 3d": 58, "C 2p": 23, "O 2p": 17, "the rest": 2}, "shares_of_the_lowest_empty_state_percent": {"C 2p": 89, "Si 3p": 2, "Cr 3d": 1, "H 1s": 1, "O 2p": 1, "the rest": 6}}, "ground_state": {"method": "r²SCAN+rVV10", "program": "our DFT code", "energy_above_hull_meV_per_atom": 338, "magnetic_order": "none"}, "notes_on_the_results": {"notes": ["The remaining notes are on the crystal's structure and ground state.", "Its volume ends 7% smaller than in the measured structure from which it began. The calculation leaves out thermal and zero-point expansion."]}, "run_times": {"this_property": ["Our DFT code, r²SCAN+rVV10 single point with density of states (80 atoms, 36 k-points, 225-point k-mesh for the density of states): 7.5 min on 16 vCPUs (Intel Xeon)."]}}